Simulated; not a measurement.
{"formula": "Cs2MgTiTe4", "space_group": "Fddd", "property": "relaxed structure and formation energy", "method": {"name": "r²SCAN+rVV10", "program": "dft"}, "notes": ["A learned potential took the relaxation's first steps, and DFT finished it. No distortion of lower symmetry was looked for, except any that an order of spins or orbitals brings, so the crystal may be unstable against one.", "The values with spin–orbit coupling rest on a further run, with no atom moved. All the others leave it out.", "The hull is built from a list of measured and predicted phases of these elements, in the same method. Most of those were relaxed by a learned potential and then loosely by DFT, which in a few left the potential's cell as it was.", "In our tests the cohesive energies of 22 transition metals missed by 0.4 eV per atom on average, and a compound carries its elements' errors in proportion.", "The formation energy is relative to bcc Cs, hcp Mg, ω-Ti (lower in r²SCAN+rVV10 than its usual form) and trigonal Te.", "Our list of phases has no other structure of this formula, so none was compared.", "The gap in r²SCAN+rVV10 is typically 20 to 30% too narrow, by our tests."], "structure": {"origin_choice": 2, "cell": {"a": 6.569, "b": 14.897, "c": 26.954}, "sites": [["Cs", "16g", 0.125, 0.125, 0.3037], ["Mg", "8a", 0.125, 0.125, 0.125], ["Ti", "8b", 0.125, 0.125, 0.625], ["Te", "32h", 0.1066, 0.2739, 0.8192]], "relaxed_in": "r²SCAN+rVV10", "before_relaxation": {"source": "a calculated one from the Alexandria database", "space_group": "Fddd", "origin_choice": 2, "cell": {"a": 6.598, "b": 15.553, "c": 27.633}, "sites": [["Cs", "16g", 0.125, 0.125, 0.3049], ["Mg", "8a", 0.125, 0.125, 0.125], ["Ti", "8b", 0.125, 0.125, 0.625], ["Te", "32h", 0.1051, 0.2768, 0.82]]}}, "values": {"formation_energy_eV_per_atom": -1.12, "energy_above_hull_meV_per_atom": 20, "cohesive_energy_eV_per_atom": 3.41, "band_gap_eV": 1.36, "gap_is_direct": true, "least_direct_gap_eV": 1.36, "density_g_per_cm3": 4.27, "volume_Å3_per_atom": 41.21, "magnetic_order": "none", "formation_energy_with_spin_orbit_eV_per_atom": -1.114, "band_gap_with_spin_orbit_eV": 1.34, "least_direct_gap_with_spin_orbit_eV": 1.34, "dimensions_of_bonding": 3, "is_polar": false, "nearest_neighbours_Å": {"Ti–Te": 2.62, "Mg–Te": 2.76, "Cs–Te": 3.89}, "neighbours": {"Cs": "8 Te at 3.89 to 4.09 Å", "Mg": "4 Te at 2.76 Å and 2 Ti at 3.28 Å [MgTe₄ tetrahedron, angles 101 to 114°]", "Ti": "4 Te at 2.62 Å and 2 Mg at 3.28 Å [TiTe₄ tetrahedron]", "Te": "1 Ti at 2.62 Å, 1 Mg at 2.76 Å and 4 Cs at 3.89 to 4.09 Å"}, "lowest_mixture_of_other_formulas": [{"formula": "Cs2TiTe3", "space_group": "Cmcm", "share_of_atoms": 0.5, "formation_energy_eV_per_atom": -1.151, "structure_is_by_analogy": true}, {"formula": "Cs2Mg3Te4", "space_group": "Ibam", "share_of_atoms": 0.375, "formation_energy_eV_per_atom": -1.228, "structure_is_from": "OQMD"}, {"formula": "TiTe2", "space_group": "P-3m1", "share_of_atoms": 0.125, "formation_energy_eV_per_atom": -0.83, "structure_is_from": "the Materials Project"}], "energy_above_that_mixture_meV_per_atom": 20}, "notes_on_the_results": {"notes": ["Through its 4 Te, Mg shares edges with 2 Ti. Through its 4 Te, Ti shares edges with 2 Mg. That count leaves out Cs.", "The relaxed crystal is itself among the listed phases, one from Alexandria.", "No moments survive from a start with parallel spins.", "The band gap is direct, at Γ."], "on_the_method": {"known_error": "On compounds with a large volume per atom in our tests, it missed measured formation enthalpies by 0.06 eV per atom and volumes by 1.7% on average. Its competing phases and elements may have used any of our builds. Put on one zero, their energies agreed within 0.13 meV per atom in nine of ten, but about one magnetic run in fifty ended in another state."}}, "run_times": {"relaxation_and_ground_state": ["The learned potential PET-MAD, first guess at the structure, which DFT may not use (16 atoms): 7 s on 4 vCPUs (AMD EPYC).", "r²SCAN+rVV10 single point, 2 runs (16 atoms): 12 s (12 k-points) and 45 s (20 k-points, spin-polarised) on 4 vCPUs (Intel Xeon).", "r²SCAN+rVV10 relaxation, 2 runs (16 atoms): 11 s (81 k-points, 2 steps) and 15 s (20 k-points, 6 steps) on 16 vCPUs.", "r²SCAN+rVV10 single point with band energies (16 atoms, 20 k-points, bands at 30 k-points): 12 s on 16 vCPUs (Intel Xeon).", "r²SCAN+rVV10 single point with band energies (16 atoms, 20 k-points, bands at 4 k-points): 12 s on 4 vCPUs (AMD EPYC).", "r²SCAN+rVV10+SOC single point with band energies (16 atoms, 12 k-points, bands at 8 k-points): 17 s on 16 vCPUs (Intel Xeon).", "Together these used 20 vCPU-minutes."]}}